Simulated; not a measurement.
{"formula": "BiAs2S4", "space_group": "P1", "property": "relaxed structure and formation energy", "method": {"name": "r²SCAN+rVV10", "program": "dft", "known_error": "On compounds with a large volume per atom in our tests, it missed measured formation enthalpies by 0.06 eV per atom and volumes by 1.7% on average. Its competing phases and elements may have used any of our builds. Put on one zero, their energies agreed within 0.13 meV per atom in nine of ten, but about one magnetic run in fifty ended in another state."}, "notes": ["The values with spin–orbit coupling rest on a further run, with no atom moved. All the others leave it out. In our tests on four compounds of Pb, formation energies lay 0.12 eV per atom below measured enthalpies on average without the coupling, and 0.03 below with it.", "The hull is built from a list of measured and predicted phases of these elements, in the same method. Most of those were relaxed by a learned potential and then loosely by DFT, which in a few left the potential's cell as it was.", "Without spin–orbit coupling, which lowers free atoms of Tl, Pb, Bi and Po, the cohesive energy is too high.", "A label such as Bi1 counts that element's sites, in the structure's order.", "The formation energy is relative to rhombohedral Bi, grey As and orthorhombic S₈.", "Our list of phases has no other structure of this formula, so none was compared.", "Without spin–orbit coupling, the gap in r²SCAN+rVV10 of a compound of Pb, Bi or Po can be far wider than the real one, as it is in PbTe and Bi₂Te₃.", "With spin–orbit coupling a gap in r²SCAN+rVV10 is usually too narrow, so it needn't be nearer the real one than the gap without."], "structure": {"cell": {"a": 7.033, "b": 7.358, "c": 7.817, "alpha": 98.87, "beta": 109.88, "gamma": 108.39}, "sites": [["Bi", "1a", 0, 0, 0], ["Bi", "1a", 0.2053, 0.4585, 0.7309], ["As", "1a", 0.1472, 0.7736, 0.4078], ["As", "1a", 0.626, 0.3143, 0.3332], ["As", "1a", 0.6443, 0.2437, 0.8476], ["As", "1a", 0.6498, 0.6596, 0.4596], ["S", "1a", 0.2532, 0.7986, 0.1764], ["S", "1a", 0.3595, 0.2219, 0.5792], ["S", "1a", 0.3915, 0.2979, 0.0425], ["S", "1a", 0.5547, 0.9369, 0.8821], ["S", "1a", 0.8205, 0.8031, 0.2839], ["S", "1a", 0.863, 0.1572, 0.693], ["S", "1a", 0.9212, 0.6924, 0.7318], ["S", "1a", 0.9773, 0.4051, 0.3378]], "relaxed_in": "r²SCAN+rVV10", "before_relaxation": {"source": "a calculated one from the Alexandria database", "space_group": "P1", "cell": {"a": 7.298, "b": 7.624, "c": 8.202, "alpha": 97.91, "beta": 112.97, "gamma": 107.2}, "sites": [["Bi", "1a", 0, 0, 0], ["Bi", "1a", 0.2004, 0.4462, 0.7599], ["As", "1a", 0.1333, 0.783, 0.4352], ["As", "1a", 0.6312, 0.3431, 0.3684], ["As", "1a", 0.6411, 0.2399, 0.8822], ["As", "1a", 0.6563, 0.6872, 0.4785], ["S", "1a", 0.2257, 0.7965, 0.2099], ["S", "1a", 0.3563, 0.2279, 0.6177], ["S", "1a", 0.4113, 0.288, 0.0607], ["S", "1a", 0.5702, 0.9337, 0.8897], ["S", "1a", 0.8099, 0.8111, 0.3033], ["S", "1a", 0.8609, 0.1699, 0.7182], ["S", "1a", 0.9338, 0.7085, 0.7456], ["S", "1a", 0.9691, 0.4219, 0.3817]]}}, "values": {"formation_energy_eV_per_atom": -0.18, "energy_above_hull_meV_per_atom": 90, "cohesive_energy_eV_per_atom": 3.18, "band_gap_eV": 1.44, "gap_is_direct": false, "least_direct_gap_eV": 1.54, "density_g_per_cm3": 4.69, "volume_Å3_per_atom": 24.65, "magnetic_order": "none", "formation_energy_with_spin_orbit_eV_per_atom": -0.139, "band_gap_with_spin_orbit_eV": 1.01, "least_direct_gap_with_spin_orbit_eV": 1.11, "dimensions_of_bonding": 3, "is_polar": true, "nearest_neighbours_Å": {"As–S": 2.19, "Bi–S": 2.6}, "neighbours": {"Bi1": "6 S (5 at 2.60 to 2.83 and 1 at 3.22 Å) [1 more S at 3.75 Å]", "Bi2": "6 S at 2.60 to 3.33 Å [1 more S at 3.81 Å]", "As1 and As3": "3 S at 2.19 to 2.48 Å [AsS₃ trigonal pyramid]", "As2 and As4": "2 S at 2.24 to 2.33 Å and 1 As at 2.51 Å", "S1 and S2": "1 As at 2.19 to 2.30 Å and 1 Bi at 2.65 to 2.81 Å (As–S–Bi 98 to 100°)", "S3 and S6": "1 As at 2.27 to 2.42 Å and 2 Bi at 2.60 to 2.96 Å", "S4 and S7": "1 As at 2.23 to 2.24 Å and 2 Bi (1 at 2.60 to 2.80 and 1 at 3.02 to 3.33 Å)", "S5": "2 As at 2.27 and 2.28 Å (101° apart) and 1 Bi at 3.22 Å", "S8": "2 As at 2.33 and 2.48 Å (109° apart) and 1 Bi at 2.84 Å"}, "shortest_distances_of_other_pairs_Å": {"Bi–As": 3.52}, "lowest_mixture_of_other_formulas": [{"formula": "As2S3", "space_group": "P2_1/c", "share_of_atoms": 0.357, "formation_energy_eV_per_atom": -0.172, "structure_is_from": "the Materials Project"}, {"formula": "Bi2S3", "space_group": "Pnma", "share_of_atoms": 0.357, "formation_energy_eV_per_atom": -0.454, "structure_is_from": "the Materials Project"}, {"formula": "As4S4", "space_group": "P2_1/c", "share_of_atoms": 0.286, "formation_energy_eV_per_atom": -0.163, "structure_is_from": "the Materials Project"}], "energy_above_that_mixture_meV_per_atom": 90}, "notes_on_the_results": {"notes": ["DFT reaches this structure both by itself and after a learned potential has taken the relaxation's first steps. No distortion of lower symmetry was looked for, except any that an order of spins or orbitals brings, so the crystal may be unstable against one.", "Through its 6 S, Bi1 shares edges with 1 Bi and 2 As, and corners with 2 Bi (Bi–S–Bi 115 to 128°) and 3 As. Through its 6 S, Bi2 shares an edge with 1 Bi, and corners with 2 Bi (Bi–S–Bi 115 to 128°) and 7 As. Through its 3 S, As1 shares an edge with 1 Bi, and corners with 1 Bi and 2 As (As–S–As 101 to 109°). Through their 2 S, As2 and As4 each share corners with 3 Bi and 1 As (As–S–As 101 to 109°). Through its 3 S, As3 shares an edge with 1 Bi, and corners with 3 Bi.", "No moments survive from a start with parallel spins.", "The band gap is indirect, from a point near k = (0, −0.44, 0.33) to a point near k = (0.28, −0.56, 0.27). At their nearest, the two edges' k-points lie 0.25 Å⁻¹ apart. The least direct gap lies at a point near k = (0.06, 0.46, −0.52). Here k is in the reciprocal axes of the conventional cell."]}, "run_times": {"relaxation_and_ground_state": ["The learned potential PET-MAD, first guess at the structure, which DFT may not use (14 atoms): 13 s on 4 vCPUs (AMD EPYC).", "r²SCAN+rVV10 single point, 3 runs (14 atoms): from 11 s (36 k-points, spin-polarised) to 16 s (120 k-points) on 16 vCPUs (AMD EPYC), summing to 39 s.", "r²SCAN+rVV10 single point (14 atoms, 3×3×3 k-mesh): 9 s on 4 vCPUs (AMD EPYC).", "r²SCAN+rVV10 relaxation, 2 runs (14 atoms): 14 s (3×3×3 k-mesh, 8 steps) and 21 s (36 k-points, 10 steps) on 16 vCPUs (AMD EPYC).", "r²SCAN+rVV10 single point with band energies, 4 runs (14 atoms, 36 k-points): from 10 s (bands at 15 k-points) to 25 s (bands at 141 k-points) on 16 vCPUs (AMD EPYC), summing to 67 s.", "r²SCAN+rVV10+SOC single point with band energies, 2 runs (14 atoms, 3×3×3 k-mesh): 30 s (bands at 17 k-points) and 37 s (with a search for the band edges over many further k-points) on 16 vCPUs (AMD EPYC).", "Together these used 57 vCPU-minutes."]}}